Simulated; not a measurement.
{"material": "4 layers of WSe₂, stacked as AbA BcB AbA BcB, with added electrons or holes", "series": ["4 layers of WSe₂, stacked as AbA BcB AbA BcB: the density of added electrons changes"], "method": "Plane-wave PAW DFT in VASP, for free-standing layers, in r²SCAN+rVV10, rev-vdW-DF2, rev-vdW-DF2 with spin–orbit coupling and LDA at 380 eV and 27×27 k-points. Each method's structures were relaxed with no field or carriers, and their atoms are held, so only the electrons respond. Electrons are added, or for a negative density taken away, with Fermi–Dirac fillings at 300 K and a truncated Coulomb interaction. So their field is the same on both sides, as between two distant, equal gates. A point is null where that field would pull the electrons out into the vacuum. Energies are the electrons' free energies. There is no magnetism, and spin–orbit coupling only where it's named, though it can decide which valleys the carriers fill. VASP's BRMIX warning comes at the first mixing, since the runs start from neutral atoms. Each layer's type of structure is assumed, and it may never have been made in that form. The FFT grids are set by hand, so that compared runs share them, and VASP warns wherever one is under its accurate size.", "definitions": "A stacking's letters are its planes' sites from the bottom, with capitals for the anions and a space between layers. The potential's step is the electrostatic potential in the vacuum above less that below, and so is positive where the dipole points up. With carriers, each side's sloping potential is carried on to the plane midway between the outermost atoms. Each list runs over the stated points.", "known_errors": ["Against measurements, r²SCAN+rVV10's mean absolute error, as a share of their mean, is 38% for the steps of MoS₂'s and WSe₂'s bilayers with up to 5×10¹² carriers/cm² (Deb et al., arXiv:2206.12215; 9 values, mostly too high; 82% in changes between like cases, with 8 of 13 the right way; mark missed). The marks are our own, and were set beforehand. In rev-vdW-DF2 with spin–orbit coupling the error is 52%, with 13 of those changes the right way. Those devices had one gate, where this calculation has two, and their authors warn that the probe underestimates the step under a gate.", "With the atoms held, the lattice's own response is missing."], "added_electrons_1e13_per_cm2": [-3, -1, -0.3, 0, 0.3, 1, 3], "stack": {"potential's_step_mV": {"r²SCAN+rVV10": [-32.6, -50.4, -49.5, -47.2, -47.9, -43.0, -21.0], "rev-vdW-DF2": [-35.5, -58.3, -56.5, -53.5, -54.1, -51.4, -33.5], "rev-vdW-DF2 with spin–orbit coupling": [-12.7, -27.5, -44.8, -53.1, -54.2, -51.6, -32.0], "LDA": [-64.2, -74.3, -70.6, -67.4, -68.0, -66.0, -49.2]}, "carriers'_share_on_each_layer_from_the_bottom": {"r²SCAN+rVV10": [[0.19, 0.32, 0.28, 0.22], [0.12, 0.4, 0.35, 0.13], [0.11, 0.42, 0.36, 0.1], null, [0.17, 0.3, 0.39, 0.14], [0.2, 0.28, 0.36, 0.16], [0.27, 0.22, 0.28, 0.22]], "rev-vdW-DF2": [[0.18, 0.33, 0.27, 0.22], [0.12, 0.41, 0.35, 0.12], [0.11, 0.43, 0.36, 0.1], null, [0.17, 0.3, 0.39, 0.15], [0.19, 0.29, 0.37, 0.16], [0.24, 0.25, 0.31, 0.2]], "rev-vdW-DF2 with spin–orbit coupling": [[0.28, 0.23, 0.13, 0.37], [0.16, 0.34, 0.19, 0.32], [0.1, 0.4, 0.22, 0.28], null, [0.17, 0.29, 0.4, 0.15], [0.19, 0.28, 0.37, 0.16], [0.25, 0.24, 0.31, 0.2]], "LDA": [[0.16, 0.36, 0.31, 0.18], [0.12, 0.41, 0.35, 0.11], [0.12, 0.44, 0.35, 0.09], null, [0.17, 0.29, 0.39, 0.15], [0.19, 0.29, 0.37, 0.15], [0.23, 0.26, 0.33, 0.18]]}, "Fermi_level_over_the_carriers'_band_edge_meV": {"r²SCAN+rVV10": [-66.0, -14.0, 26.0, null, -66.0, -33.0, -1.0], "rev-vdW-DF2": [-59.0, -12.0, 28.0, null, -66.0, -32.0, 3.0], "rev-vdW-DF2 with spin–orbit coupling": [-54.0, 0.0, 41.0, null, -44.0, -6.0, 38.0], "LDA": [-70.0, -15.0, 26.0, null, -62.0, -28.0, 8.0]}}, "r²SCAN+rVV10_structure_of_the_stack": {"cell_A": [[2.8606, -1.6516, 0.0], [2.8606, 1.6516, 0.0], [0.0, 0.0, 37.0]], "fractional_positions": {"Se": "0.0000 0.0000 0.1868; 0.0000 0.0000 0.2769; 0.3333 0.3333 0.3656; 0.3333 0.3333 0.4557; 0.0000 0.0000 0.5443; 0.0000 0.0000 0.6344; 0.3333 0.3333 0.7231; 0.3333 0.3333 0.8132", "W": "0.3333 0.3333 0.2318; 0.6667 0.6667 0.4107; 0.3333 0.3333 0.5893; 0.6667 0.6667 0.7682"}}, "run_times": ["r²SCAN+rVV10 relaxation in VASP, 2 runs (3 atoms): 64 to 112 s each on 8 vCPUs (AMD EPYC).", "r²SCAN+rVV10 relaxation in VASP (12 atoms): 420 s on 16 vCPUs (AMD EPYC).", "r²SCAN+rVV10 single point with carriers in VASP, 7 runs (12 atoms): 298 to 426 s each on 32 vCPUs (AMD EPYC, Intel Xeon).", "rev-vdW-DF2 relaxation in VASP, 2 runs (3 to 12 atoms): 74 to 492 s each on 8 vCPUs (AMD EPYC).", "rev-vdW-DF2 single point with carriers in VASP, 7 runs (12 atoms): 127 to 248 s each on 32 vCPUs (AMD EPYC, Intel Xeon).", "rev-vdW-DF2 single point with carriers and spin–orbit coupling in VASP, 7 runs (12 atoms): 2,347 to 3,167 s each on 32 vCPUs (AMD EPYC, Intel Xeon).", "LDA relaxation in VASP, 2 runs (3 to 12 atoms): 29 to 517 s each on 8 vCPUs (AMD EPYC).", "LDA single point with carriers in VASP, 7 runs (12 atoms): 72 to 165 s each on 32 vCPUs (AMD EPYC, Intel Xeon)."]}